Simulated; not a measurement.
{"step": "Si–H → bare Si + H on a nearby anion", "site": "a dangling bond on Si, backed by three C", "place": "0.8 Å into the 4H-SiC from interface 1, the Si face, (0001), of 4H-SiC under SiO₂", "stack": "SiO₂ on the polar faces of 4H-SiC", "series": ["the step X–H → bare X + H on a nearby anion (X is the site's own atom), at the dangling bonds in a stack of SiO₂ on the polar faces of 4H-SiC"], "model": "The clean cell has 282 atoms and is 11.1 × 11.1 Å in the plane. It repeats 15 Å of 4H-SiC and 11 Å of amorphous SiO₂, with no vacuum. In the plane the 4H-SiC has r²SCAN's lattice constant (a = 3.078 Å). The film is one small, fully bonded network of about 2.2 g/cm³, which stands in for the glass. Interface 1 has 11 Si–O bonds to the film, with one C adatom on three Si. Interface 2 has eight C–Si and three C–O bonds to the film. The cell is one of 48 networks that were annealed by switching bonds under a model of springs, with eight H atoms on chosen sorts of site. The learned potential PET-MAD relaxed the lowest, and r²SCAN chose among eight for a low energy, a clean gap, a small field in the channel and a usual density. The cell was aged until 47 anneals and pushes with PET-MAD proposed nothing that r²SCAN put 0.01 eV lower. r²SCAN then relaxed its atoms and its period. A real interface has many local structures, and this is only one.", "method": "Plane-wave PAW DFT in our DFT code, with waves that fade out about a cutoff of 510 eV and end at 561, the one k-point (¼, ¼, ¼) and 0.01 eV of Gaussian smearing. A model of springs sketched routes for this step, with its possible partners and the sides from which they meet. A learned potential followed those, and proposed 4 routes. The meta-GGA r²SCAN took a single point at each one's top, and relaxed the ends of each, with all atoms free in a fixed lattice. It ran a climbing-image nudged elastic band of five inner images on 1 of them. The screened hybrid HSE06 then relaxed that route's ends and band again. The values in the double range-separated hybrid HISS are single points on HSE06's structures. The values in the GGA RPBE are single points on r²SCAN's structures. The periodic images of each stage's fitted dipole are removed by this study's own model of layered dielectrics. Every functional's start, top and end were solved with a search for lower electronic states. This is one step at one site of one model, and another mechanism can be lower. The energies have no vibrations, tunnelling or temperature.", "known_errors": "Against 10 measured activation energies of H₂'s reaction with dangling bonds and of the H's loss, with zero-point terms, HSE06 was 0.35 eV off on average (16% of their size). That missed our marks, but beat predicting no change between like cases. The others' mean misses were: HISS 0.36 eV (17%), r²SCAN 0.39 eV (18%). At the Si and Ge of a channel, its barriers counted from H₂ in the gas were on average 0.33 eV too low (21%), and its energies to free an H atom 0.48 eV too high (18%). Some of the measured barriers count from H₂ dissolved in the oxide, which could move that first error by 0.1 eV (6%) either way. Those are all in Si, SiGe, SiC or SiO₂, and no other material's, passivant's or step's energy was checked. In 162 cases drawn at random, a wider search from another seed found a top over 0.1 eV lower in r²SCAN for 11, by up to 1.05 eV (65% of its barrier). In 124 cases, VASP's r²SCAN barrier on the same structures differed by 0.01 eV on average (0.9%).", "notes": ["In r²SCAN the end lies under 0.03 eV below the top, and so is hardly a minimum."], "conventions": "The reaction energy is the end's less the start's. Each is this route's own local minimum, with the reactants or the products side by side, and their lowest form can lie well under it. Atoms keep their numbers in the clean stack, but for added ones and the site's own H, which follow those, and z runs across the layers. Each near atom is given in one periodic image, so a bond may cross the cell's edge. An IAO charge is an atom's charge in our DFT code's intrinsic atomic orbitals.", "bonds_in_HSE06": {"broken": ["Si171–H283"], "formed": ["O277–H283"]}, "barrier_eV": {"HSE06": 3.03, "HISS": 3.3, "r²SCAN": 3.08, "RPBE": 2.82}, "reverse_barrier_eV": {"HSE06": 0.06, "HISS": 0.11, "r²SCAN": 0.03, "RPBE": 0.01}, "reaction_energy_eV": {"HSE06": 2.97, "HISS": 3.19, "r²SCAN": 3.05, "RPBE": 2.81}, "agreement_of_the_functionals": {"spread_of_the_barrier": "0.48 eV, or 16% of HSE06's barrier", "all_give_the_reaction_energy_one_sign": true}, "paths": {"HSE06": {"distance_along_it_angstrom": [0.0, 0.46, 0.91, 1.4, 1.85, 2.11, 2.34], "uncorrected_energy_eV": [0.0, 0.14, 0.68, 2.1, 3.04, 2.99, 2.97], "lengths_angstrom": {"Si171–H283": [1.46, 1.48, 1.53, 1.81, 2.22, 2.48, 2.65], "O277–H283": [2.93, 2.57, 2.14, 1.62, 1.13, 1.02, 1.0]}}, "r²SCAN": {"distance_along_it_angstrom": [0.0, 0.36, 0.71, 1.11, 1.56, 1.92, 2.3], "uncorrected_energy_eV": [0.0, 0.07, 0.36, 1.1, 2.56, 3.08, 3.05], "lengths_angstrom": {"Si171–H283": [1.46, 1.47, 1.5, 1.61, 1.95, 2.3, 2.64], "O277–H283": [2.94, 2.68, 2.36, 1.97, 1.49, 1.11, 1.01]}}}, "hydrogen's_vibrations_in_r²SCAN": {"moving_atoms_with_all_others_held": ["H283"], "harmonic_modes_per_cm": {"start": [790, 853, 2352], "top": [128, 871, 1652], "end": [687, 950, 2810]}, "note": "The top's unstable mode needs atoms that are held here, so it isn't among these, and the top's zero-point term keeps a mode too many.", "zero_point_energy_to_add_eV": {"barrier": {"H": -0.083, "D": -0.059}, "reverse_barrier": {"H": -0.111, "D": -0.079}, "reaction_energy": {"H": 0.028, "D": 0.02}}}, "rates": {"about": "Estimates as (kT/h) exp(−barrier/kT), with any zero-point term above, and with no entropy or tunnelling. They are for atoms that already lie as at that end, so the supply of a reactant isn't in them. A barrier under 0.15 eV has none, nor has a path with no top between its ends, or an end that is held or that lies over a dip. The isotope ratio is from the harmonic partition functions of the modes above. An error of 0.1 eV is a factor of 18 at 125 °C, and of 6 at 400 °C.", "forward at 125 °C": {"log10_per_second": {"HSE06": -24.4, "HISS": -27.8, "r²SCAN": -25.0, "RPBE": -21.7}, "spread_in_decades": 6.1, "rate_over_that_with_D_for_every_moving_H": 1.7}, "forward at 400 °C": {"log10_per_second": {"HSE06": -8.9, "HISS": -10.9, "r²SCAN": -9.3, "RPBE": -7.3}, "spread_in_decades": 3.6, "rate_over_that_with_D_for_every_moving_H": 1.3}}, "electrons_in_HSE06": {"gap of 4H-SiC, eV": 3.13, "start": {"iao_charges": {"H283": -0.11, "Si171": 0.9, "O277": -0.9}}, "top": {"iao_charges": {"H283": 0.3, "Si171": 0.38, "O277": -0.77}, "localised orbitals over the valence edge of 4H-SiC": [{"eV": 1.23, "spin": "both", "filling": 1.0, "largest_shares": {"Si171": 0.35, "H283": 0.19, "C153": 0.08, "C156": 0.06}}]}, "end": {"iao_charges": {"H283": 0.4, "Si171": 0.27, "O277": -0.74}, "localised orbitals over the valence edge of 4H-SiC": [{"eV": 1.66, "spin": "both", "filling": 1.0, "largest_shares": {"Si171": 0.44, "H283": 0.1, "C153": 0.07}}]}}, "ends_in_HSE06": {"start": [{"atom": "H283", "bonds_angstrom": {"Si171": 1.458}}, {"atom": "Si171", "bonds_angstrom": {"H283": 1.458, "C156": 1.883, "C153": 1.886, "C155": 1.902}, "bond_angles_degrees": [103.2, 107.4, 108.7, 112.1, 112.4, 112.9]}, {"atom": "O277", "bonds_angstrom": {"Si194": 1.627, "Si179": 1.636}, "bond_angles_degrees": [118.1]}], "end": [{"atom": "H283", "bonds_angstrom": {"O277": 0.999}}, {"atom": "Si171", "bonds_angstrom": {"C153": 1.965, "C156": 1.966, "C155": 2.012}, "bond_angles_degrees": [100.8, 104.2, 106.6]}, {"atom": "O277", "bonds_angstrom": {"H283": 0.999, "Si194": 1.739, "Si179": 1.765}, "bond_angles_degrees": [108.0, 115.7, 123.6]}]}, "near_atoms_in_HSE06_angstrom": {"start": {"H283": [1.53, -0.56, -0.22], "O277": [-1.29, 0.24, -0.09], "Si179": [-1.23, 0.11, -1.72], "Si171": [1.69, -0.63, -1.67], "C153": [-0.01, -1.18, -2.26], "Si194": [-2.34, 1.3, 0.56], "O225": [0.94, 2.51, -0.03], "Si172": [0.89, 2.34, -1.68], "C165": [-0.81, 1.85, -2.3], "O229": [-2.08, 1.24, 2.13], "O264": [2.71, -0.96, 1.53], "C156": [2.15, 1.09, -2.27], "O234": [-2.09, 2.8, 0.0], "Si220": [3.34, 0.54, 1.55], "C163": [-2.93, -0.44, -2.28], "O222": [-3.83, 0.85, 0.03], "O241": [3.6, 1.23, 0.09], "O226": [2.26, -3.22, 0.1], "Si211": [2.67, -2.57, 1.53], "C155": [3.06, -1.85, -2.2], "Si174": [3.83, 1.51, -1.53], "Si168": [2.52, -3.51, -1.52], "Si141": [2.17, 1.09, -4.14], "Si140": [3.04, -1.86, -4.11]}, "top, those over 0.1 Å from the start": {"H283": [0.0, 0.0, 0.0], "O277": [-1.1, 0.2, -0.12], "Si179": [-1.23, 0.09, -1.84], "Si171": [1.59, -0.58, -1.44], "O229": [-1.94, 1.17, 2.11], "O222": [-3.69, 0.78, 0.02]}, "end, those over 0.1 Å from the start": {"H283": [-0.29, 0.11, 0.24], "Si179": [-1.22, 0.09, -1.84], "Si171": [1.64, -0.6, -1.42]}}, "other_routes_in_r²SCAN": ["Its end relaxed to the start's bonds, or most of the way."], "run_times": ["r²SCAN relaxation in our DFT code (282 atoms): 48 s on 16 vCPUs (AMD EPYC).", "r²SCAN single point with a search for lower states in our DFT code, 4 runs (282 atoms): 100 to 411 s each on 16 vCPUs (AMD EPYC, AMD EPYC 9755, Intel Xeon).", "sketches of the reaction's routes from a model of springs: 4 s on 2 vCPUs (AMD EPYC).", "searches for saddles and their ends with a learned potential, and not DFT (282 atoms): 25 s on one shared H100.", "r²SCAN single point in our DFT code, 4 runs (282 atoms): 32 to 53 s each on 16 vCPUs (AMD EPYC, AMD EPYC 9R45, Intel Xeon).", "r²SCAN relaxation of a reaction's end in our DFT code, 8 runs (282 atoms): 66 to 511 s each on 16 vCPUs (AMD EPYC, Intel Xeon).", "r²SCAN elastic band in our DFT code (282 atoms): 584 s on 16 vCPUs (Intel Xeon).", "HSE06 relaxation in our DFT code (282 atoms): 221 s on 16 vCPUs (AMD EPYC).", "HSE06 single point with a search for lower states in our DFT code (282 atoms): 29 s on one H200.", "HSE06 relaxation of a reaction's end in our DFT code, 2 runs (282 atoms): 230 to 231 s each on 16 vCPUs (AMD EPYC).", "HSE06 elastic band in our DFT code (282 atoms): 2,416 s on 32 vCPUs (Intel Xeon).", "HSE06 single point with a search for lower states in our DFT code, 3 runs (282 atoms): 550 to 1,585 s each on 32 vCPUs (AMD EPYC, Intel Xeon).", "HISS single point with a search for lower states in our DFT code, 3 runs (282 atoms): 705 to 973 s each on 32 vCPUs (Intel Xeon).", "HISS single point with a search for lower states in our DFT code (282 atoms): 53 s on one H200.", "RPBE single point with a search for lower states in our DFT code, 4 runs (282 atoms): 92 to 240 s each on 16 vCPUs (AMD EPYC, AMD EPYC 9755, Intel Xeon).", "r²SCAN displacements of hydrogen in our DFT code, 3 runs (282 atoms): 119 to 333 s each on 16 vCPUs (AMD EPYC, AMD EPYC 9755, Intel Xeon)."]}